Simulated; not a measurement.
{"formula": "YZrSb", "space_group": "P4/nmm", "property": "orbital make-up of the electronic states", "method": {"name": "r²SCAN+rVV10, with Löwdin's projections of the states", "program": "our DFT code", "known_error": "In our tests on 61 crystals, our DFT code and VASP agreed within 0.05 eV on a centre and 1 point on a share nine times in ten, but another choice of orbitals often changes a share by 10 to 60% of itself, and typically moves a centre by 0.1 eV, or by 0.3 for an early metal's d and 0.7 for a metal's p."}, "notes": ["Our DFT code projects the states on free atoms' orbitals, made orthogonal by Löwdin's method, and our own script averages over energy, so counts and shares are approximate.", "A shell's centre is the mean energy of the middle 80% of its filled states, over all its element's atoms, and its marks are the means around their 10% and 90% points. Its count includes its share of the bonds, so a formally empty shell has one too.", "Energies are from the Fermi level, and states are counted down to −17 eV. A shell may have gaps between its marks, so its centre is a mean and needn't be a level. Weight in a distant band can pull a mark far out, and the centre too.", "Densities of states are of both spins, and are converged to about 5%, except beside narrow peaks and in dips. Those at the Fermi level are averaged over about 0.1 eV, so beside a steep edge they take in its tail.", "The rest of the states lies in shells that aren't named, such as most elements' outer s, or in no orbital, as between the atoms. Most metals' empty p shells aren't projected on, so their neighbours' counts and shares take in part of that weight.", "The d shell of Y is wide enough to take in part of the neighbours' states, so its weight in the filled states and at the Fermi level can be too high.", "These states are calculated without spin–orbit coupling, which would split Sb 5p."], "caution": "The crystal's structure or ground state is in some doubt; see the notes after the results.", "structure": {"origin_choice": 2, "cell": {"a": 4.292, "c": 8.232}, "sites": [["Y", "2c", 0.25, 0.25, 0.3538], ["Zr", "2a", 0.75, 0.25, 0], ["Sb", "2c", 0.25, 0.25, 0.7382]], "relaxed_in": "r²SCAN+rVV10", "starting_structure": "a calculated one from the Open Quantum Materials Database"}, "values": {"filled_shells": {"Y 4d": {"electrons_per_atom": 2.2, "centre_eV": -2.05, "lower_mark_eV": null, "upper_mark_eV": -0.3}, "Zr 4d": {"electrons_per_atom": 3.2, "centre_eV": -1.55, "lower_mark_eV": -4.5, "upper_mark_eV": -0.3}, "Sb 5s": {"electrons_per_atom": 1.4, "centre_eV": -10.11, "lower_mark_eV": -10.5, "upper_mark_eV": -9.2}, "Sb 5p": {"electrons_per_atom": 3.7, "centre_eV": -3.44, "lower_mark_eV": -4.7, "upper_mark_eV": -2.1}}, "states_at_the_fermi_level_per_eV_per_atom": 0.69, "mean_states_per_eV_per_atom_in_ranges_from_the_fermi_level": {"−1.5 to 0 eV": 0.86, "−0.3 to 0 eV": 0.62, "0 to 0.3 eV": 0.74, "0 to 1.5 eV": 0.66}, "shares_at_the_fermi_level_percent": {"Y 4d": 49, "Zr 4d": 42, "Sb 5p": 2, "the rest": 7}, "states_at_the_fermi_level_per_eV_per_atom_of_its_element": {"Y 4d": 1.01, "Zr 4d": 0.87, "Sb 5s": 0.005, "Sb 5p": 0.041}}, "ground_state": {"method": "r²SCAN+rVV10", "program": "our DFT code", "energy_above_hull_meV_per_atom": 0, "magnetic_order": "ferromagnetic", "kind_of_order_is_decided_in_this_method": false}, "notes_on_the_results": {"notes": ["Part of Y 4d lies far down, among the s bands, which pull its lower mark down to −6.6 eV, so that isn't given as a value.", "Within 1.5 eV of the Fermi level the density of states, per eV and atom and averaged over about 0.1 eV, is highest (1.69) at −1.10 eV. It stays above half of that from −1.28 to −0.88 eV. Within 1.5 eV of the Fermi level it is lowest (0.31) at the lower end of that range.", "The remaining notes are on the crystal's structure and ground state.", "The magnetic order is undecided, since the lowest states are too close to rank with confidence. DFT often gives a metal weak moments that the real one lacks, so this one's may not be real."]}, "run_times": {"this_property": ["Our DFT code, r²SCAN+rVV10 single point with density of states (6 atoms, 320 k-points, 1,800-point k-mesh for the density of states, spin-polarised): 28 s on 16 vCPUs (AMD EPYC)."]}}